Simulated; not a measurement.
{"formula": "Ni2VSe3", "space_group": "P2_1/m", "property": "relaxed structure and formation energy", "method": {"name": "r²SCAN+rVV10", "program": "dft", "known_error": "On layered crystals in our tests, it missed measured formation enthalpies by 0.08 eV per atom and volumes by 1.9% on average. Its competing phases and elements may have used any of our builds. Put on one zero, their energies agreed within 0.13 meV per atom in nine of ten, but about one magnetic run in fifty ended in another state."}, "notes": ["A learned potential took the relaxation's first steps, and DFT finished it. No distortion of lower symmetry was looked for, except any that an order of spins or orbitals brings, so the crystal may be unstable against one.", "The hull is built from a list of measured and predicted phases of these elements, in the same method. Most of those were relaxed by a learned potential and then loosely by DFT, which in a few left the potential's cell as it was.", "In our tests the cohesive energies of 22 transition metals missed by 0.4 eV per atom on average, and a compound carries its elements' errors in proportion.", "The states at the Fermi level are averaged over about 0.1 eV.", "A label such as Ni1 counts that element's sites, in the structure's order.", "The formation energy is relative to ferromagnetic fcc Ni, bcc V and trigonal Se.", "Our list of phases has no other structure of this formula, so none was compared.", "Without a U, r²SCAN+rVV10 can turn an insulating sulfide or selenide with moments into a metal, as r²SCAN did GaV₄S₈ in our tests, though most such metals had no gap in HSE06 either.", "r²SCAN+rVV10 can give a metal moments that are too large, or that the real one lacks, and can choose the wrong order."], "values": {"formation_energy_eV_per_atom": -0.56, "energy_above_hull_meV_per_atom": 52, "cohesive_energy_eV_per_atom": 4.37, "band_gap_eV": 0.0, "states_at_fermi_level_per_eV_per_atom": 0.49, "unenhanced_sommerfeld_coefficient_mJ_per_K2_per_mol_of_atoms": 1.16, "density_g_per_cm3": 6.15, "volume_Å3_per_atom": 18.25, "magnetic_order": "antiferromagnetic", "kind_of_order_is_decided_in_this_method": true, "net_moment_μB_per_formula_unit": 0.0, "dimensions_of_bonding": 2, "is_polar": false, "nearest_neighbours_Å": {"Ni–Se": 2.31, "V–Se": 2.4}, "neighbours": {"Ni1": "4 Se (2 at 2.33, 1 at 2.35 and 1 at 2.51 Å), 2 Ni at 2.45 Å and 3 V (1 at 2.55 and 2 at 2.67 Å) [NiSe₄ tetrahedron, angles 97 to 119°]", "Ni2": "4 Se (2 at 2.31, 1 at 2.35 and 1 at 2.38 Å), 2 Ni at 2.53 Å and 2 V at 2.71 Å [NiSe₄ tetrahedron, angles 99 to 115°]", "V": "5 Se (1 at 2.40, 2 at 2.49 and 2 at 2.63 Å) and 5 Ni (1 at 2.55, 2 at 2.67 and 2 at 2.71 Å) [1 more Se at 3.52 Å]", "Se1": "3 Ni (2 at 2.31 and 1 at 2.38 Å) and 1 V at 2.40 Å", "Se2": "3 Ni (2 at 2.33 and 1 at 2.51 Å) and 2 V at 2.63 Å", "Se3": "2 Ni at 2.35 Å and 2 V at 2.49 Å"}, "shortest_distances_of_other_pairs_Å": {"V–V": 3.51}, "lowest_mixture_of_other_formulas": [{"formula": "V3Se4", "space_group": "C2/m", "share_of_atoms": 0.389, "formation_energy_eV_per_atom": -1.055, "structure_is_from": "the Materials Project"}, {"formula": "NiSe", "space_group": "P6_3/mmc", "share_of_atoms": 0.333, "formation_energy_eV_per_atom": -0.36, "structure_is_from": "the Materials Project"}, {"formula": "Ni3Se2", "space_group": "R32", "share_of_atoms": 0.278, "formation_energy_eV_per_atom": -0.295, "structure_is_from": "the Materials Project"}], "energy_above_that_mixture_meV_per_atom": 52}, "structure": {"cell": {"a": 6.826, "b": 3.511, "c": 9.415, "beta": 103.95}, "sites": [["Ni", "2e", 0.0599, 0.25, 0.4304], ["Ni", "2e", 0.5948, 0.25, 0.0866], ["V", "2e", 0.216, 0.25, 0.7056], ["Se", "2e", 0.5667, 0.25, 0.8292], ["Se", "2e", 0.7186, 0.25, 0.4865], ["Se", "2e", 0.9469, 0.25, 0.1742]], "relaxed_in": "r²SCAN+rVV10", "before_relaxation": {"source": "a calculated one from the Open Quantum Materials Database", "space_group": "P2_1/m", "cell": {"a": 7.045, "b": 3.483, "c": 9.977, "beta": 108.02}, "sites": [["Ni", "2e", 0.0589, 0.25, 0.4369], ["Ni", "2e", 0.5984, 0.25, 0.0882], ["V", "2e", 0.2175, 0.25, 0.7044], ["Se", "2e", 0.5651, 0.25, 0.8391], ["Se", "2e", 0.7137, 0.25, 0.4721], ["Se", "2e", 0.9481, 0.25, 0.1884]]}}, "notes_on_the_results": {"notes": ["Through its 4 Se, Ni1 shares edges with 2 Ni and 3 V, and corners with 3 Ni (Ni–Se–Ni 98 to 115°) and 2 V. Through its 4 Se, Ni2 shares edges with 2 Ni and 2 V, and corners with 3 Ni (Ni–Se–Ni 99 to 115°) and 1 V. Through its 5 Se, V shares edges with 5 Ni and 2 V, and corners with 3 Ni.", "The strongest bonds, judged by their lengths, form layers, and the shortest contact between those is Se–Se at 3.52 Å."]}, "run_times": {"relaxation_and_ground_state": ["The learned potential PET-OMat, first guess at the structure, which DFT may not use (12 atoms): 12 s on 4 vCPUs (AMD EPYC).", "r²SCAN+rVV10 single point (12 atoms, 48 k-points, spin-polarised): 6.5 min on 4 vCPUs (AMD EPYC).", "r²SCAN+rVV10 single point (12 atoms, 140 k-points, spin-polarised, light settings): 37 s on 16 vCPUs (AMD EPYC).", "r²SCAN+rVV10 relaxation, 5 runs (spin-polarised): from 22 s (12 atoms, 168 k-points, 2 steps) to 2.4 min (24 atoms, 200 k-points, 7 steps) on 16 vCPUs, summing to 5.5 min.", "r²SCAN+rVV10 single point (12 atoms, 140 k-points, light settings): 16 s on 4 vCPUs (AMD EPYC).", "r²SCAN+rVV10 single point, 48 runs (spin-polarised, light settings): from 9 s (12 atoms, 140 k-points) to 43 s (24 atoms, 72 k-points) on 16 vCPUs, summing to 17 min.", "r²SCAN+rVV10 single point with band energies (24 atoms, 200 k-points, bands at 172 k-points, spin-polarised): 98 s on 16 vCPUs (AMD EPYC).", "Together these used 7.0 vCPU-hours."]}}